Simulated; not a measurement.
{"formula": "PbSe", "space_group": "Fm-3m", "property": "vacancy", "of": {"defect": "Se vacancy", "charge": 0}, "method": {"name": "r²SCAN+rVV10 supercell, relaxed in a fixed cell", "program": "dft", "known_error": "In 25 pure metals the vacancy's energy was 0.3 eV from the measured one on average and up to 1.1 eV off, and five vacancies other than O's in compounds with a gap were 0.2 to 1.1 eV too low; no alloy or metallic compound was checked, and of magnetic compounds only two oxides, whose O vacancies were 0.3 and 0.9 eV too high."}, "notes": ["It is in a supercell of 64 atoms that repeats every 12.3 Å.", "In the compound the chemical potential of Se is at most its element's, and wherever it is lower, the vacancy costs less by as much.", "Only the neutral defect was calculated, though in a crystal with a gap a charged one may cost less.", "The values leave out spin–orbit coupling.", "The remaining notes are on the crystal's structure and ground state.", "Without spin–orbit coupling, the gap in r²SCAN+rVV10 of a compound of Pb, Bi or Po can be far wider than the real one, as it is in PbTe and Bi₂Te₃.", "With spin–orbit coupling a gap in r²SCAN+rVV10 is usually too narrow, so it needn't be nearer the real one than the gap without."], "caution": "Some of these results are doubtful; see the notes after them.", "structure": {"cell": {"a": 6.14}, "sites": [["Pb", "4a", 0, 0, 0], ["Se", "4b", 0.5, 0.5, 0.5]], "relaxed_in": "r²SCAN+rVV10", "starting_structure": "a calculated one from the Materials Project"}, "values": {"formation_energy_with_its_atom_put_in_its_element_eV": 2.62, "the_same_with_no_atom_moved_eV": 2.65, "element_as": "trigonal Se (space group P3_121)", "change_of_net_moment_muB": 0.0}, "ground_state": {"method": "r²SCAN+rVV10", "program": "dft", "energy_above_hull_meV_per_atom": 0, "magnetic_order": "none"}, "notes_on_the_results": {"notes": ["The energy with no atom moved is rough, since it adds the gain by relaxing as found on the relaxation's coarser k-points.", "Relaxing moves the nearest atoms: 6 Pb by 0.05 Å inwards.", "The crystal's gap in r²SCAN+rVV10 is 0.56 eV, and the vacancy leaves 2.0 electrons in it, about 0.2 eV above the valence band (from −0.1 to 0.5 eV in this cell). In so small a cell, the vacancy's energy can lie 0.5 eV from a lone one's.", "The final run's finer k-points lowered the vacancy's energy by 0.10 eV, which is included. A learned potential (PET-OMat) gave DFT its first guess, and found no other low minimum by pushing the atoms around this vacancy.", "The remaining notes are on the crystal's structure and ground state.", "The crystal's relaxation began in space group Pnma with 8 atoms in the primitive cell, and ended within 0.03 Å of the higher symmetry of space group Fm-3m.", "An estimate puts this formula's other structure higher. It rests on a stored DFT result in the DFT code's r²SCAN+rVV10."]}, "run_times": {"this_property": ["The learned potential PET-OMat, relaxations of a supercell with a vacancy (63 atoms, 1 defect position): 53 s on 16 vCPUs (AMD EPYC).", "r²SCAN+rVV10 relaxation in a fixed cell, 2 runs (2×2×2 k-mesh): 33 s (63 atoms, 2 steps) and 37 s (64 atoms, 3 steps) on 16 vCPUs (AMD EPYC).", "r²SCAN+rVV10 single point, 4 runs (63 atoms): from 26 s (3×3×3 k-mesh) to 65 s (2×2×2 k-mesh, spin-polarised) on 16 vCPUs (AMD EPYC), summing to 3.0 min.", "r²SCAN+rVV10 single point, 2 runs (2 atoms): 4 s (256 k-points) and 5 s (864 k-points) on 4 vCPUs (AMD EPYC).", "Together these used 82 vCPU-minutes.", "Its runs, timed or not, include those on the perfect crystal, but not any shared ones behind its element's energy."]}}